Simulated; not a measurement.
{"formula": "CuP4", "space_group": "P2_1/c", "property": "relaxed structure and formation energy", "method": {"name": "r²SCAN", "program": "dft", "known_error": "On compounds other than oxides and halides in our tests, it missed measured formation enthalpies by 0.06 eV per atom and volumes by 1.6% on average. Its competing phases and elements may have used any of our builds. Put on one zero, their energies agreed within 0.13 meV per atom in nine of ten, but about one magnetic run in fifty ended in another state."}, "notes": ["A learned potential took the relaxation's first steps, and DFT finished it. No distortion of lower symmetry was looked for, except any that an order of spins or orbitals brings, so the crystal may be unstable against one.", "The hull is built from a list of measured and predicted phases of these elements, in the same method. Most of those were relaxed by a learned potential and then loosely by DFT, which in a few left the potential's cell as it was.", "In our tests the cohesive energies of 22 transition metals missed by 0.4 eV per atom on average, and a compound carries its elements' errors in proportion.", "The states at the Fermi level are averaged over about 0.1 eV.", "A label such as P1 counts that element's sites, in the structure's order.", "The formation energy is relative to fcc Cu and black P (measured enthalpies usually start from red P or else from white P, which lies higher).", "Our list of phases has no other structure of this formula, so none was compared."], "structure": {"cell": {"a": 4.9, "b": 4.916, "c": 7.048, "beta": 98.14}, "sites": [["Cu", "2a", 0, 0, 0], ["P", "4e", 0.2249, 0.1973, 0.7542], ["P", "4e", 0.3921, 0.6323, 0.0922]], "relaxed_in": "r²SCAN", "before_relaxation": {"source": "a calculated one from the Alexandria database", "space_group": "P2_1/c", "cell": {"a": 4.915, "b": 4.925, "c": 7.076, "beta": 98.08}, "sites": [["Cu", "2a", 0, 0, 0], ["P", "4e", 0.2245, 0.1985, 0.7541], ["P", "4e", 0.3904, 0.6332, 0.0913]]}}, "values": {"formation_energy_eV_per_atom": -0.051, "energy_above_hull_meV_per_atom": 91, "cohesive_energy_eV_per_atom": 3.54, "band_gap_eV": 0.0, "states_at_fermi_level_per_eV_per_atom": 0.31, "unenhanced_sommerfeld_coefficient_mJ_per_K2_per_mol_of_atoms": 0.73, "density_g_per_cm3": 3.7, "volume_Å3_per_atom": 16.8, "magnetic_order": "none", "dimensions_of_bonding": 3, "is_polar": false, "nearest_neighbours_Å": {"P–P": 2.2, "Cu–P": 2.39}, "neighbours": {"Cu": "6 P (2 at 2.39, 2 at 2.47 and 2 at 2.65 Å) [CuP₆ octahedron, uneven bonds, angles 86 to 94°]", "P1": "2 P at 2.20 and 2.21 Å and 2 Cu at 2.39 and 2.47 Å", "P2": "3 P (1 at 2.20 and 2 at 2.21 Å) and 1 Cu at 2.65 Å"}, "lowest_mixture_of_other_formulas": [{"formula": "Cu2P7", "space_group": "C2/m", "share_of_atoms": 0.831, "formation_energy_eV_per_atom": -0.154, "structure_is_from": "the Materials Project"}, {"formula": "CuP10", "space_group": "P-1", "share_of_atoms": 0.169, "formation_energy_eV_per_atom": -0.082, "structure_is_from": "the Materials Project"}], "energy_above_that_mixture_meV_per_atom": 91}, "notes_on_the_results": {"notes": ["Through its 6 P, Cu shares corners with 4 Cu (Cu–P–Cu 125°).", "No lower state came from starting with parallel or opposed spins."]}, "run_times": {"relaxation_and_ground_state": ["The learned potential PET-MAD, first guess at the structure, which DFT may not use (10 atoms): 10 s on 4 vCPUs (AMD EPYC).", "r²SCAN single point, 4 runs (10 atoms): from 12 s to 18 s (both of those: 200 k-points, light settings) on 4 vCPUs (Intel Xeon), summing to 64 s.", "r²SCAN single point, 8 runs: from 7 s (10 atoms, 200 k-points, spin-polarised, light settings) to 13 s (20 atoms, 96 k-points, spin-polarised, light settings) on 16 vCPUs, summing to 77 s.", "r²SCAN relaxation (10 atoms, 224 k-points, 6 steps): 9 s on 16 vCPUs (AMD EPYC).", "r²SCAN single point with band energies (10 atoms, 280 k-points, bands at 391 k-points): 10 s on 16 vCPUs (AMD EPYC).", "Together these used 31 vCPU-minutes."]}}